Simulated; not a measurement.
{"formula": "Li2ZnRhF8", "space_group": "Cmmm", "property": "orbital make-up of the electronic states", "method": {"name": "r²SCAN, with Löwdin's projections of the states", "program": "our DFT code", "known_error": "In our tests on 61 crystals, our DFT code and VASP agreed within 0.05 eV on a centre and 1 point on a share nine times in ten, but another choice of orbitals often changes a share by 10 to 60% of itself, and typically moves a centre by 0.1 eV, or by 0.3 for an early metal's d and 0.7 for a metal's p."}, "notes": ["Our DFT code projects the states on free atoms' orbitals, made orthogonal by Löwdin's method, and our own script averages over energy, so counts and shares are approximate.", "A shell's centre is the mean energy of the middle 80% of its filled states, over all its element's atoms, and its marks are the means around their 10% and 90% points. Its count includes its share of the bonds, so a formally empty shell has one too.", "What a shell has below the lowest energy that is counted, as in the 2s bands of N, O and F, is left out, so its count can be short.", "In our tests against measurement (in arXiv:1505.05245 and arXiv:2007.11150), r²SCAN put the d states of Zn and Cd 1.6 to 3.2 eV too high.", "Energies are from the valence-band top, and states are counted down to −12 eV, or −17 for Zn 3d. A shell may have gaps between its marks, so its centre is a mean and needn't be a level. Weight in a distant band can pull a mark far out, and the centre too.", "The shares of the highest filled and the lowest empty state are means over any states that are degenerate with them. Those within 0.3 eV can differ, since a flatter band nearby can outweigh that state.", "The rest of the states lies in shells that aren't named, such as most elements' outer s, or in no orbital, as between the atoms. Most metals' empty p shells aren't projected on, so their neighbours' counts and shares take in part of that weight.", "The remaining notes are on the crystal's structure and ground state.", "r²SCAN can choose the wrong magnetic order, or give one to a crystal that really has none."], "caution": "The crystal's structure or ground state is in some doubt; see the notes after the results.", "structure": {"cell": {"a": 6.366, "b": 6.657, "c": 6.281}, "sites": [["Li", "4k", 0, 0, 0.2263], ["Zn", "2b", 0.5, 0, 0], ["Rh", "2c", 0.5, 0, 0.5], ["F", "4g", 0.2032, 0, 0], ["F", "4h", 0.2034, 0, 0.5], ["F", "8n", 0, 0.3052, 0.2712]], "relaxed_in": "r²SCAN", "starting_structure": "a calculated one from the Alexandria database"}, "values": {"filled_shells": {"Zn 3d": {"electrons_per_atom": 9.9, "centre_eV": -3.62, "lower_mark_eV": -5.1, "upper_mark_eV": -1.5}, "Rh 4d": {"electrons_per_atom": 6.6, "centre_eV": -3.45, "lower_mark_eV": -6.5, "upper_mark_eV": -0.3}, "F 2p": {"electrons_per_atom": 5.6, "centre_eV": -3.53, "lower_mark_eV": -5.9, "upper_mark_eV": -1.5}}, "shares_within_0.3_eV_of_the_valence_band_top_percent": {"Rh 4d": 49, "F 2p": 42, "Zn 3d": 7, "the rest": 2}, "shares_within_0.3_eV_of_the_conduction_band_bottom_percent": {"Rh 4d": 66, "F 2p": 33, "the rest": 1}, "shares_of_the_highest_filled_state_percent": {"Rh 4d": 58, "F 2p": 41, "the rest": 1}, "shares_of_the_lowest_empty_state_percent": {"Rh 4d": 67, "F 2p": 31, "the rest": 2}, "other_spins_edge_below_the_valence_band_top_eV": 0.16, "other_spins_edge_above_the_conduction_band_bottom_eV": 2.03, "top_and_bottom_have_opposite_spins": false}, "ground_state": {"method": "r²SCAN", "program": "our DFT code", "energy_above_hull_meV_per_atom": 37, "magnetic_order": "ferromagnetic", "kind_of_order_is_decided_in_this_method": false}, "notes_on_the_results": {"notes": ["The remaining notes are on the crystal's structure and ground state.", "The magnetic order is undecided, since the lowest states are too close to rank with confidence.", "The gap depends on the order: in r²SCAN and on the same k-points, another state, with opposed spins and no net moment, has a gap that is 0.09 eV wider.", "Without a U, the gap in r²SCAN of a compound with moments on an open d shell can be several times too narrow.", "The ground state leaves out spin–orbit coupling, which is strong on Rh, and can change or remove the moments, and with them the order and any gap."]}, "run_times": {"this_property": ["Our DFT code, r²SCAN single point with density of states (12 atoms, 245 k-points, 1,296-point k-mesh for the density of states, spin-polarised): 33 s on 16 vCPUs (Intel Xeon)."]}}